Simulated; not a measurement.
{"formula": "Sr4Ni3Bi8", "space_group": "P-4m2", "property": "plasma frequency and Fermi velocity", "method": {"name": "r²SCAN+rVV10", "program": "The DFT code and BoltzTraP2 26.3.1", "known_error": "In our tests on 28 metals, its plasma frequencies missed the measured ones by 13% in the median and were mostly too high, most of all in the magnets Fe and FeSn, at 1.7 and 2.6 times the measured."}, "caution": "Some of these results are doubtful; see the notes after them.", "structure": {"cell": {"a": 4.557, "c": 20.895}, "sites": [["Sr", "2g", 0, 0.5, 0.1209], ["Sr", "2g", 0, 0.5, 0.6195], ["Ni", "1a", 0, 0, 0], ["Ni", "1b", 0.5, 0.5, 0], ["Ni", "1c", 0.5, 0.5, 0.5], ["Bi", "2e", 0, 0, 0.2487], ["Bi", "2f", 0.5, 0.5, 0.2512], ["Bi", "2g", 0, 0.5, 0.4465], ["Bi", "2g", 0, 0.5, 0.9389]], "relaxed_in": "r²SCAN+rVV10", "starting_structure": "a calculated one from the Alexandria database"}, "values": {"plasma_frequency_eV": null, "rms_fermi_velocity_1e5_m_per_s": null, "resistivity_times_mean_free_path_1e-16_ohm_m2": null}, "ground_state": {"method": "r²SCAN+rVV10", "program": "dft", "energy_above_hull_meV_per_atom": 94, "magnetic_order": "none"}, "notes_on_the_results": {"notes": ["The sums over the Fermi surface are at 300 K, without spin–orbit coupling. The plasma frequency is Drude's, unscreened. All electrons are taken to have one mean free path λ, which isn't calculated. Correlations that make electrons heavier are left out. The figures below failed a check, so they are only a guide, and aren't given as values.", "The plasma frequency is 5.12 eV in the ab plane and 0.89 along c, with a root mean square of 4.21. The root-mean-square velocity is 5.65 × 10⁵ m/s. On their own k-mesh, these sums have 0.62 states per eV and atom at the Fermi level.", "The resistivity times λ is 12.4 × 10⁻¹⁶ Ω m² in the ab plane and 230 along c, with a harmonic mean of 18.1.", "These figures fail our check of the slopes at some points, where the interpolated ones are about 15% too shallow."]}, "run_times": {"this_property": ["r²SCAN+rVV10 single point with band energies, 33 runs (15 atoms, 98 k-points): from 21 s (bands at 30 k-points) to 6.7 min (bands at 1,074 k-points) on 16 vCPUs (Intel Xeon), summing to 2.0 h.", "BoltzTraP2, band interpolation and Boltzmann transport, 6 runs (15 atoms): from 5 s (9 bands, 30 irreducible k-points) to 59 s (14 bands, 2,310 irreducible k-points) on 4 vCPUs (AMD EPYC), summing to 1.7 min.", "BoltzTraP2, band interpolation and Boltzmann transport, 2 runs (15 atoms, 14 bands): 3.5 min (6,448 irreducible k-points) and 17 min (12,948 irreducible k-points) on 32 vCPUs.", "Together these used 42 vCPU-hours."]}}